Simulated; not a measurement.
{"formula": "Fe2CoGe", "space_group": "F-43m", "property": "dilute substitutional solute", "of": {"solute": "Ga"}, "method": {"name": "r²SCAN supercell, relaxed in a fixed cell and corrected for its strain", "program": "dft", "known_error": "In pure non-magnetic metals, plain r²SCAN missed 22 measured heats of solution by 0.13 eV on average and up to 0.5, 32 changes of volume by 0.6 Å³ and up to 3.8, with transition metals' the worst, and 18 bindings with a vacancy by 0.07 eV and up to 0.2, and all three heats at saturation were 0.3 to 0.7 eV too high; no compound was checked; no magnet was checked in this functional."}, "notes": ["One atom of Ga took the place of one of Ge or Co or Fe in a ferromagnetic supercell of 64 atoms that repeats every 9.9 Å, and the atoms were relaxed in the fixed cell. Each of four unlike sites was calculated.", "An element's sites are numbered in the order in which the structure lists them.", "The remaining notes are on the crystal's structure and ground state.", "r²SCAN puts the magnetic metals Cr, Fe and Co too low in energy beside many of their compounds, so one that has been made can seem unstable, most of all where that element is among its competing phases.", "r²SCAN can give a metal moments that are too large, or that the real one lacks, and can choose the wrong order."], "values": {"replaces": "Ge", "heat_of_solution_from_its_element_eV": -0.15, "chemical_potential_of_the_replaced_atom_for_that_heat_from_its_element_eV": -0.03, "heat_of_solution_at_saturation_eV": 0.24, "change_of_volume_Å3_per_solute_atom": 1.0}, "structure": {"cell": {"a": 5.692}, "sites": [["Fe", "4a", 0, 0, 0], ["Fe", "4c", 0.25, 0.25, 0.25], ["Co", "4b", 0.5, 0.5, 0.5], ["Ge", "4d", 0.75, 0.75, 0.75]], "relaxed_in": "r²SCAN", "starting_structure": "a calculated one from the Materials Cloud three-dimensional crystals database, as copied in the data set Massive Atomic Diversity"}, "ground_state": {"method": "r²SCAN", "program": "dft", "energy_above_hull_meV_per_atom": 47, "magnetic_order": "ferromagnetic"}, "notes_on_the_results": {"notes": ["Its heat of solution on Ge is −0.15 eV, counted from α-Ga (space group Cmce), so dissolving it gives off heat. By these energies the host lies above a mixture of other phases, and so can't grow in equilibrium. The conditions that those would set stand in for its growth, and of them the one that favours the solute most is taken, with a chemical potential, counted from the element at 0 K, of −0.03 eV for Ge, in equilibrium with solid Fe₃Ge from the Materials Project, solid Co₂FeGe from the Materials Project and solid Fe₉Co₇ from the Materials Project. The heat would be 0.69 eV on Co, 0.75 eV on Fe1 and 0.84 eV on Fe2, in the growth that favours each. At saturation the heat on Ge is 0.24 eV, with chemical potentials, counted from the elements at 0 K, of −0.36 eV for Ga and 0.00 eV for Ge, in equilibrium with solid Co₂FeGe from the Materials Project and solid Fe₄Co₈GaGe₃ (structure by analogy). That heat depends on how stable solid Fe₄Co₈GaGe₃ really is, for which only a predicted structure was used. The higher the heat at saturation, the less dissolves. The host lies 47 meV per atom above its competing phases of other formulas, and is taken as level with them for the chemical potentials, which is a convention: setting them by the host and some of those phases could move a heat by many times that much.", "With the Ga on Ge, relaxing moves the nearest atoms: 10 Fe by under 0.01 Å on average; 4 Co by 0.01 Å outwards. The Ga stays on the site, and as nearest neighbours has 4 Co at 2.47 Å and 10 Fe at 2.48 to 2.83 Å. By the cell's stress and the host's bulk modulus, each atom of Ga would swell the crystal by 1.0 Å³, or 9% of a mean atom's volume. The Ga has next to no moment. It changes the crystal's net moment by +0.52 μB.", "On Co the Ga would change the volume by +6.7 Å³, and has 10 Fe at 2.52 to 2.79 Å and 4 Ge at 2.61 Å. On Fe1 it would change the volume by +5.3 Å³, and has 4 Fe at 2.50 Å, 4 Ge at 2.60 Å and 6 Co at 2.80 Å. On Fe2 it would change the volume by +2.5 Å³, and has 4 Co at 2.41 to 2.47 Å, 4 Fe at 2.43 to 2.48 Å and 6 Ge at 2.80 to 3.01 Å.", "No site between the atoms was calculated. Each cell was relaxed again after the Ga had been pushed 0.3 Å off its place, so that no symmetry could hold it. That lowered the cell's energy by 0.11 eV for the lone Ga on Fe2, and the results above are for that form. A lower form may still have been missed. Zero-point motion and the entropy of vibrations are left out."]}, "run_times": {"this_property": ["Choice of a supercell: 3 s on 16 vCPUs (AMD EPYC).", "r²SCAN single point (4 atoms, 3,456 k-points, spin-polarised): 16 s on 4 vCPUs (AMD EPYC).", "r²SCAN single point, 2 runs (4 atoms, 3,456 k-points, spin-polarised): 17 s each on 4 vCPUs (AMD EPYC).", "r²SCAN single point, 4 runs (64 atoms, 6×6×6 k-mesh, spin-polarised): 2.1 to 2.6 min each on 16 vCPUs (AMD EPYC), summing to 9.6 min.", "r²SCAN single point (64 atoms, 6×6×6 k-mesh, spin-polarised): 23 min on 32 vCPUs (Intel Xeon).", "r²SCAN relaxation in a fixed cell, 13 runs (64 atoms, 3×3×3 k-mesh, spin-polarised): from 46 s (3 steps) to 6.0 min (5 steps) on 16 vCPUs (AMD EPYC), summing to 30 min.", "Together these used 23 vCPU-hours.", "Its runs, timed or not, include those on the perfect crystal, but not any shared ones behind its elements' energies and its competing phases."]}}